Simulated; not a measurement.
{"formula": "Hf3PdAl3", "space_group": "Cmcm", "property": "Bader charges", "method": {"name": "r²SCAN, with Bader's analysis of an all-electron density by linearised augmented plane waves (LAPW), on the structure that was relaxed by PAW", "program": "The DFT code, after a first analysis in the DFT code", "known_error": "LAPW is used since a first analysis by PAW showed a very flat density between the atoms. There a small change of the density can create, remove or multiply the electrons outside the atoms, and the DFT code warns that even a small error or strain can change an atom's charge by over 1 e. We give no figure for LAPW's own error, and these values are for one functional, one volume and one k-mesh, and for its default basis. A larger basis can still change or remove a faint maximum."}, "notes": ["Sites are numbered by element in the order of the structure's list, and are given only where an element's atoms differ by 0.05 e or more.", "A Bader charge is not an oxidation state: in a salt it's usually smaller, and in an alloy it also counts how the atoms share the space.", "Our own script averages the atoms' charges, and gives any maximum of the density on a bond between two like atoms of a non-metal or metalloid to those atoms.", "Electrons between the atoms, as in an electride, count as an atom's unless the density has a maximum there.", "The values leave out spin–orbit coupling."], "structure": {"cell": {"a": 3.378, "b": 10.717, "c": 14.089}, "sites": [["Hf", "4c", 0, 0.0091, 0.25], ["Hf", "8f", 0, 0.307, 0.5935], ["Pd", "4a", 0, 0, 0], ["Al", "4c", 0, 0.2725, 0.25], ["Al", "8f", 0, 0.4107, 0.1037]], "relaxed_in": "r²SCAN", "starting_structure": "a calculated one from the Alexandria database"}, "values": {"mean_charges_e": {"Hf": 1.12, "Pd": -2.55, "Al": -0.27}, "charges_of_unlike_sites_e": {"Hf1": 0.99, "Hf2": 1.18, "Al1": -0.33, "Al2": -0.24}, "mean_basin_volumes_Å3": {"Hf": 17.3, "Pd": 25.9, "Al": 16.6}}, "ground_state": {"method": "r²SCAN", "program": "dft", "energy_above_hull_meV_per_atom": 84, "magnetic_order": "none"}, "notes_on_the_results": {"notes": ["LAPW finds no maxima of the density that belong to no atom, but a small change of the density could create some.", "A run by PAW on the same build, with a cutoff of 700 eV, has no electrons outside the atoms, and the same charges within 0.03 e."]}, "run_times": {"this_property": ["r²SCAN single point with Bader charges (14 atoms, 384 k-points): 27 s on 16 vCPUs (Intel Xeon).", "r²SCAN all-electron LAPW single point with Bader charges (14 atoms, 384 k-points): 7.2 min on 4 vCPUs (Intel Xeon).", "r²SCAN single point with Bader charges (14 atoms, 384 k-points, 700 eV cutoff): 64 s on 4 vCPUs (Intel Xeon).", "Together these used 40 vCPU-minutes."]}}